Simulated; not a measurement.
{"formula": "Ca3RhAs2", "space_group": "Pnma", "property": "Bader charges", "method": {"name": "r²SCAN, with Bader's analysis of the density", "program": "our DFT code", "known_error": "In our tests on over 100 crystals, our DFT code's and VASP's mean charges of an element differed by 0.01 e in the median, and by about 0.3 e at most, in perchlorates, where our DFT code's match a calculation with all the electrons."}, "notes": ["Sites are numbered by element in the order of the structure's list, and are given only where an element's atoms differ by 0.05 e or more.", "A Bader charge is not an oxidation state: in a salt it's usually smaller, and in an alloy it also counts how the atoms share the space.", "Our own script averages the atoms' charges, and gives any maximum of the density on a bond between two like atoms of a non-metal or metalloid to those atoms.", "Electrons between the atoms, as in an electride, count as an atom's unless the density has a maximum there."], "values": {"mean_charges_e": {"Ca": 1.38, "Rh": -0.98, "As": -1.57}, "charges_of_unlike_sites_e": {"As1": -1.76, "As2": -1.39}, "mean_basin_volumes_Å3": {"Ca": 14.9, "Rh": 25.8, "As": 36.2}}, "structure": {"cell": {"a": 11.624, "b": 4.16, "c": 11.819}, "sites": [["Ca", "4c", 0.058, 0.25, 0.1234], ["Ca", "4c", 0.2144, 0.25, 0.8017], ["Ca", "4c", 0.3814, 0.25, 0.0501], ["Rh", "4c", 0.1278, 0.25, 0.3642], ["As", "4c", 0.3061, 0.25, 0.4878], ["As", "4c", 0.483, 0.25, 0.8087]], "relaxed_in": "r²SCAN", "starting_structure": "a calculated one from the Alexandria database"}, "ground_state": {"method": "r²SCAN", "program": "our DFT code", "energy_above_hull_meV_per_atom": 59, "magnetic_order": "none"}, "run_times": {"this_property": ["Our DFT code, r²SCAN single point with Bader charges (24 atoms, 144 k-points): 66 s on 16 vCPUs (Intel Xeon)."]}}